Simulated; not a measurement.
{"formula": "Mg2Cu", "space_group": "Fddd", "property": "surface energy and work function", "of": {"face": "(0 1 0)", "termination": "half a plane of Mg2Cu2, with Mg at 0.75 Å beneath it as cut"}, "method": {"name": "r²SCAN on a slab", "program": "dft", "known_error": "In our r²SCAN tests, work functions were 0.2 eV too low on average and up to 0.7 (37 faces of 16 crystals), and five elements' mean surface energies within 21% of measurement; compounds' are untested."}, "notes": ["The surface stress is rough: in our test on one face of a metal, it went from 0.8 to 1.9 N/m with the mesh and the thickness.", "The cut leaves half of one plane on each side, and a face that ends in a whole plane can have very different values.", "The cut breaks 37.9 Mg–Mg (2.97 to 3.38 Å), 16.8 Mg–Cu (2.69 to 2.74 Å) and 4.2 Cu–Cu (2.59 Å) bonds per nm², for the two new faces together.", "The slab is bare and stoichiometric. A learned potential (PET-OMat) chose its cut and starting positions, from which r²SCAN relaxed it. A reconstruction may have been missed, and no other thickness was tried."], "structure": {"origin_choice": 2, "cell": {"a": 5.221, "b": 8.96, "c": 18.2}, "sites": [["Mg", "16f", 0.125, 0.2909, 0.125], ["Mg", "16g", 0.125, 0.125, 0.5413], ["Cu", "16g", 0.125, 0.125, 0.2515]], "relaxed_in": "r²SCAN", "starting_structure": "a measured one from the Crystallography Open Database", "slab": {"atoms": 36, "thickness_A": 13.4, "surface_cell": {"a": 5.22, "b": 9.47, "gamma": 106.0}}}, "values": {"surface_energy_J_per_m2": 1.16, "work_function_eV": 3.59, "tensile_surface_stress_averaged_over_directions_N_per_m": 0.7, "outer_atoms_move_out_from_slab_middle_A": {"Mg": -0.12, "Cu": -0.3}}, "ground_state": {"method": "r²SCAN", "program": "dft", "energy_above_hull_meV_per_atom": 0, "magnetic_order": "none"}, "notes_on_the_results": {"notes": ["Another cut of this face gives 1.11 J/m²."]}, "run_times": {"this_property": ["The learned potential PET-OMat, first guess at the structure, which DFT may not use (12 atoms): 11 s on 4 vCPUs (AMD EPYC).", "The learned potential PET-OMat, screening and relaxations of candidate slabs, 4 runs (at most 112 atoms): from 44 s (1 face) to 4.5 min (14 faces) on 16 vCPUs (AMD EPYC), summing to 7.1 min.", "r²SCAN relaxation in a fixed cell, 5 runs (cell with vacuum): from 28 s (24 atoms, 49 k-points, 4 steps) to 77 s (36 atoms, 28 k-points, 4 steps) on 16 vCPUs (AMD EPYC), summing to 3.8 min.", "r²SCAN single point, 9 runs: from 20 s (12 atoms, 968 k-points) to 75 s (48 atoms, 77 k-points, cell with vacuum) on 16 vCPUs (AMD EPYC), summing to 7.2 min.", "Together these used 4.8 vCPU-hours.", "These runs were for 5 cuts of its faces together."]}}